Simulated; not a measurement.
{"formula": "CuGaS2", "space_group": "I-42d", "property": "the gap in a hybrid made for molecules, with unscreened exchange at long range", "method": {"name": "a long-range corrected hybrid, starting from the crystal as relaxed in r²SCAN", "program": "dft", "settings": {"hybrid": "CAM-B3LYP"}, "run_in": "CAM-B3LYP", "as_run": ["The DFT code calculated the crystal as relaxed in r²SCAN, with no atom moved, in CAM-B3LYP, which has 19% exact exchange at short range and 65% at long range, with parameters fitted to molecules."], "in_general": "CAM-B3LYP (Yanai et al., 2004) and LC-ωPBE (Vydrov and Scuseria, 2006) lack a crystal's screening. Spin–orbit coupling and zero-point motion are left out. Allowing for those, in our tests CAM-B3LYP's gaps were 1 to 3 eV too wide in semiconductors and main-group oxides, and LC-ωPBE's 4 to 5, reaching 5 and 7 with partly filled d shells. CAM-B3LYP was within about 1 eV in alkali halides and alkaline-earth fluorides. The DFT code gives the levels and the moments. Our own scripts find the band edges, taking levels between the k-mesh's points from a like hybrid of shorter range."}, "notes": ["The DFT code calculated the crystal as relaxed in r²SCAN, with no atom moved, in CAM-B3LYP, which has 19% exact exchange at short range and 65% at long range, with parameters fitted to molecules."], "values": {"band_gap_by_CAM-B3LYP_in_eV": 4.89}, "structure": {"cell": {"a": 5.319, "c": 10.513}, "sites": [["Cu", "4a", 0, 0, 0], ["Ga", "4b", 0, 0, 0.5], ["S", "8d", 0.2501, 0.25, 0.125]], "relaxed_in": "r²SCAN", "starting_structure": "a measured one from the Crystallography Open Database"}, "notes_on_the_results": {"notes": ["Band gap (CAM-B3LYP): 4.89 eV, direct, at Γ. r²SCAN's own gap is 1.25 eV, and direct."]}, "run_times": {"this_calculation": ["CAM-B3LYP single point (8 atoms, 5×5×5 k-mesh): 66 s on 16 vCPUs (Intel Xeon).", "The DFT code, double-range-separated hybrid single point with band energies (8 atoms, 5×5×5 k-mesh, bands at 2 k-points): 53 s on 16 vCPUs (Intel Xeon).", "Together these used 32 vCPU-minutes."]}}